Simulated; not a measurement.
{"property": "migration barrier, by several methods", "host": "Si2N2O", "host_structure": "orthorhombic", "defect": "interstitial Zn", "charge": 0, "unpaired_electrons": 0, "definition": "The highest point of the lowest path that was found on which the guest can travel without end in at least one direction, counted from the defect's lowest form (a form is a relaxed local minimum), at a fixed charge and spin. As for diffusion in equilibrium, the path needn't pass through that form, though a guest that starts there has to get out of it first. The guest may take a host atom's site while that atom stays beside it (within 3.3 Å for the lowest form, unless the path has a lower one, and about 4.7 Å on the way, or 0.3 Å more in the larger cell). It leaves out the energy to form the defect, and any trapping at others. That path is r²SCAN's, for travel along [0 0 1]. A rough first look in r²SCAN tried the charges +2 and 0. This one was taken as the lowest of those over part of the gap. It needn't be the stable one at a given Fermi level.", "in_every_method": "The structures are r²SCAN's, in fixed supercells on the host's r²SCAN lattice, and the other methods' values are at those. A method shares the doubts of those that it builds on. There is no zero-point, thermal or spin–orbit term, and the two functionals have no added dispersion term. The values are for supercells with no spin polarisation, and a state with opposite moments on two parts of the defect can be lower.", "check_against_measurements": "The only measured barriers of interstitials in oxides were of H, Li and He in TiO₂, SnO₂ and In₂O₃. The methods agreed far better with each other than with those. The search can miss a lower form or path, which no later method would mend, and a measured barrier can include trapping or be along a harder direction.", "methods": [{"method": "r²SCAN", "program": "dft", "how": "Plane-wave PAW DFT, on the host's r²SCAN lattice, with the supercell fixed and all atoms free. Forms were relaxed from many starts and joined by climbing-image elastic bands, in r²SCAN at 420 eV, in 80 sites with one mean-value k-point. The search then went on from its low forms and hops in 240 sites with the Γ point. In all it took 92 relaxations and 45 bands in r²SCAN. r²SCAN's barrier is from single points on the deciding structures, at 520 eV with one mean-value k-point. Those runs were made earlier, and aren't among the times below.", "known_error": "It missed 5 measured barriers in oxides by 0.42 eV on average (at worst 1.16 too low).", "barrier_eV": 0.47}, {"method": "HSE06", "program": "dft", "how": "r²SCAN's value, plus the change from r²SCAN to HSE06 in self-consistent single points, in 80 sites at 520 eV with one mean-value k-point.", "known_error": "It missed 5 measured barriers in oxides by 0.44 eV on average (at worst 1.17 too low).", "barrier_eV": 0.48}, {"method": "RPA+ on r²SCAN's orbitals", "program": "dft", "how": "r²SCAN's value, plus the change from r²SCAN to exact exchange with random-phase correlation and a local short-range correction, evaluated once on r²SCAN's orbitals. That is for the whole cell of 80 sites at 500 eV, without the cores' correlation, at the one k-point (½, ½, 0).", "known_error": "It missed 5 measured barriers in oxides by 0.47 eV on average (at worst 1.16 too low). Another k-point moved its change by up to 0.24 eV in a test with a small gap, and by 0.03 or less in four others.", "barrier_eV": 0.48, "each_run_with_its_scf": ["7.9 minutes on 32 vCPUs, with 16 GiB", "7.0 minutes on 32 vCPUs, with 16 GiB"]}, {"method": "RPA+ on HSE06's orbitals", "program": "dft", "how": "HSE06's value, plus the change from HSE06 to exact exchange with random-phase correlation and a local short-range correction, evaluated once on HSE06's orbitals. That is for the whole cell of 80 sites at 500 eV, without the cores' correlation, at the one k-point (½, ½, 0).", "known_error": "It missed 5 measured barriers in oxides by 0.47 eV on average (at worst 1.16 too low). Other k-points moved its change by up to 0.05 eV in five hops in Si and Ge.", "barrier_eV": 0.48, "each_run_with_its_scf": ["11.4 minutes on 32 vCPUs, with 24 GiB", "10.7 minutes on 32 vCPUs, with 24 GiB"]}, {"method": "CCSD(T) embedded in RPA+", "program": "dft", "how": "The value in RPA+ on HSE06's orbitals, plus the change when coupled cluster with singles, doubles and perturbative triples replaces it for 68 electrons on and around 1 Zn, 3 O and 4 N, in the same cell and at the same k-point. It keeps about 8 to 11 virtual natural orbitals for each occupied one, with an MP2 correction for more. The rest of the crystal stays in RPA+.", "known_error": "It missed 5 measured barriers in oxides by 0.46 eV on average (at worst 1.13 too low). A larger region or more virtual orbitals moved it by up to 0.03 eV in five simple closed-shell hops.", "barrier_eV": 0.47, "each_run_with_its_scf_and_rpa": ["43.0 minutes on 32 vCPUs, with 42 GiB", "44.2 minutes on 32 vCPUs, with 42 GiB"]}], "warnings_in_those_runs": {"correlation_precision": "With these settings, the correlated method runs partly below double precision."}, "structures": {"about": "r²SCAN's places in the smaller cell, in Å, of the atoms near the change, at the minimum and then at the saddle, where like atoms are paired by nearness. The saddle needn't lie beside the minimum, so the arrows needn't show a single hop, and an atom's periodic image may be nearer to the guest than the place that is shown. A star marks CCSD(T)'s region.", "unit_cell_ang": [[8.884, 0.0, 0.0], [0.0, 5.501, 0.0], [0.0, 0.0, 4.856]], "supercell_ang": [[8.884, -5.501, 0.0], [8.884, 5.501, 0.0], [0.0, -5.501, 9.712]], "atoms": ["Zn* 0.00 0.00 0.00 → 0.00 0.25 -0.97", "O* 0.00 2.47 -0.46 → 0.00 2.41 -0.27", "O* 0.00 -1.10 2.31 → 0.00 -1.04 2.10", "O* 0.00 -1.10 -2.75 → 0.00 -1.39 -3.02", "N* -2.49 1.25 -0.86 → -2.50 1.27 -0.84", "N* 2.49 1.25 -0.86 → 2.50 1.27 -0.84", "N* -2.04 -1.55 -0.90 → -2.03 -1.56 -0.90", "N* 2.04 -1.56 -0.90 → 2.03 -1.56 -0.90", "Si -1.59 -1.39 -2.55 → -1.57 -1.41 -2.57", "Si 1.59 -1.39 -2.55 → 1.57 -1.41 -2.57", "Si 2.86 -0.26 -0.10 → 2.87 -0.27 -0.11", "Si -2.86 -0.26 -0.10 → -2.87 -0.27 -0.11", "Si -1.59 2.52 -0.12 → -1.62 2.55 -0.08", "Si 1.59 2.52 -0.12 → 1.62 2.55 -0.08", "N -2.51 -0.15 1.59 → -2.48 -0.12 1.56", "N 2.51 -0.15 1.59 → 2.49 -0.12 1.56", "Si 1.59 -1.38 2.37 → 1.57 -1.37 2.33", "Si -1.59 -1.38 2.37 → -1.57 -1.37 2.33"]}, "run_times": ["r²SCAN single point, in the DFT code, 2 runs (81 atoms): 10 s each on 16 vCPUs (AMD EPYC).", "HSE06 single point, in the DFT code, 2 runs (81 atoms): 32 to 36 s each on 16 vCPUs (AMD EPYC).", "RPA+ single point on r²SCAN's orbitals, in the DFT code, 2 runs (81 atoms): 418 to 474 s each on 32 vCPUs (AMD EPYC).", "RPA+ single point on HSE06's orbitals, in the DFT code, 2 runs (81 atoms): 646 to 687 s each on 32 vCPUs (AMD EPYC).", "CCSD(T) within RPA+ single point on HSE06's orbitals, in the DFT code, 2 runs (81 atoms): 2,585 to 2,657 s each on 32 vCPUs (AMD EPYC)."]}